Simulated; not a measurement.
{"formula": "Ta3P", "space_group": "P4_2/n", "property": "Bader charges", "method": {"name": "r²SCAN, with Bader's analysis of the density", "program": "our DFT code", "known_error": "In our tests on over 100 crystals, our DFT code's and VASP's mean charges of an element differed by 0.01 e in the median, and by about 0.3 e at most, in perchlorates, where our DFT code's match a calculation with all the electrons."}, "notes": ["Sites are numbered by element in the order of the structure's list, and are given only where an element's atoms differ by 0.05 e or more.", "A Bader charge is not an oxidation state: in a salt it's usually smaller, and in an alloy it also counts how the atoms share the space.", "Our own script averages the atoms' charges, and gives any maximum of the density on a bond between two like atoms of a non-metal or metalloid to those atoms.", "Electrons between the atoms, as in an electride, count as an atom's unless the density has a maximum there.", "The values leave out spin–orbit coupling."], "values": {"mean_charges_e": {"Ta": 0.6, "P": -1.79}, "charges_of_unlike_sites_e": {"Ta1": 0.45, "Ta2": 0.8, "Ta3": 0.54}, "mean_basin_volumes_Å3": {"Ta": 15.8, "P": 17.4}}, "structure": {"origin_choice": 2, "cell": {"a": 10.165, "c": 5.027}, "sites": [["Ta", "8g", 0.0442, 0.5536, 0.2459], ["Ta", "8g", 0.1045, 0.2452, 0.0063], ["Ta", "8g", 0.1552, 0.6596, 0.7405], ["P", "8g", 0.0425, 0.2397, 0.5083]], "relaxed_in": "r²SCAN", "starting_structure": "a measured one from the Crystallography Open Database"}, "ground_state": {"method": "r²SCAN", "program": "our DFT code", "energy_above_hull_meV_per_atom": 0, "magnetic_order": "none"}, "run_times": {"this_property": ["Our DFT code, r²SCAN single point with Bader charges (32 atoms, 180 k-points): 73 s on 16 vCPUs (AMD EPYC)."]}}